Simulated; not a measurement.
{"formula": "NiRhAs6", "space_group": "C2/m", "property": "orbital make-up of the electronic states", "method": {"name": "r²SCAN, with Löwdin's projections of the states", "program": "our DFT code", "known_error": "In our tests on 61 crystals, our DFT code and VASP agreed within 0.05 eV on a centre and 1 point on a share nine times in ten, but another choice of orbitals often changes a share by 10 to 60% of itself, and typically moves a centre by 0.1 eV, or by 0.3 for an early metal's d and 0.7 for a metal's p."}, "notes": ["Our DFT code projects the states on free atoms' orbitals, made orthogonal by Löwdin's method, and our own script averages over energy, so counts and shares are approximate.", "A shell's centre is the mean energy of the middle 80% of its filled states, over all its element's atoms, and its marks are the means around their 10% and 90% points. Its count includes its share of the bonds, so a formally empty shell has one too.", "Energies are from the Fermi level, and states are counted down to −12 eV, or −17 for As 4s and As 4p. A shell may have gaps between its marks, so its centre is a mean and needn't be a level. Weight in a distant band can pull a mark far out, and the centre too.", "Densities of states are of both spins, and are converged to about 5%, except beside narrow peaks and in dips. Those at the Fermi level are averaged over about 0.1 eV, so beside a steep edge they take in its tail.", "The rest of the states lies in shells that aren't named, such as most elements' outer s, or in no orbital, as between the atoms. Most metals' empty p shells aren't projected on, so their neighbours' counts and shares take in part of that weight."], "values": {"filled_shells": {"Ni 3d": {"electrons_per_atom": 8.8, "centre_eV": -3.04, "lower_mark_eV": -4.6, "upper_mark_eV": -1.9}, "Rh 4d": {"electrons_per_atom": 8.2, "centre_eV": -3.63, "lower_mark_eV": -5.9, "upper_mark_eV": -2.1}, "As 4s": {"electrons_per_atom": 1.7, "centre_eV": -11.59, "lower_mark_eV": -14.4, "upper_mark_eV": -6.3}, "As 4p": {"electrons_per_atom": 3.3, "centre_eV": -4.19, "lower_mark_eV": -8.7, "upper_mark_eV": -1.7}}, "states_at_the_fermi_level_per_eV_per_atom": 0.39, "mean_states_per_eV_per_atom_in_ranges_from_the_fermi_level": {"−1.5 to 0 eV": 0.16, "−0.3 to 0 eV": 0.35, "0 to 0.3 eV": 0.38, "0 to 1.5 eV": 0.44}, "shares_at_the_fermi_level_percent": {"As 4p": 44, "Ni 3d": 27, "As 4s": 13, "Rh 4d": 13, "the rest": 3}, "states_at_the_fermi_level_per_eV_per_atom_of_its_element": {"Ni 3d": 0.83, "Rh 4d": 0.39, "As 4s": 0.068, "As 4p": 0.22}}, "structure": {"cell": {"a": 11.905, "b": 8.427, "c": 8.422, "beta": 134.94}, "sites": [["Ni", "4e", 0.25, 0.25, 0], ["Rh", "4f", 0.25, 0.25, 0.5], ["As", "4i", 0.149, 0, 0.2931], ["As", "4i", 0.1546, 0, 0.0039], ["As", "8j", 0.0041, 0.3526, 0.8519], ["As", "8j", 0.1478, 0.1524, 0.6522]], "relaxed_in": "r²SCAN", "starting_structure": "a calculated one from the Alexandria database"}, "ground_state": {"method": "r²SCAN", "program": "our DFT code", "energy_above_hull_meV_per_atom": 31, "magnetic_order": "none"}, "notes_on_the_results": {"notes": ["Within 1.5 eV of the Fermi level the density of states, per eV and atom and averaged over about 0.1 eV, is highest (0.58) at +0.45 eV. Within 1.5 eV of the Fermi level it is lowest (0.022) at −0.60 eV."]}, "run_times": {"this_property": ["Our DFT code, r²SCAN single point with density of states (16 atoms, 6×6×6 k-mesh, 11×11×11 k-mesh for the density of states): 84 s on 16 vCPUs (AMD EPYC)."]}}